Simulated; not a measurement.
{"formula": "Ti4Cu3Zn2", "space_group": "C2/m", "property": "magnetic ground state among collinear orders", "method": {"name": "r²SCAN", "program": "dft", "known_error": "On metals with no moment on V to Ni or in an f shell in our tests, it told rightly whether a magnet has a net moment or is an antiferromagnet in 4 of 7, gave moments to 7 of 18 that have no magnetic order, and made weak magnets' moments several times too large. Its competing phases and elements may have used any of our builds. Put on one zero, their energies agreed within 0.13 meV per atom in nine of ten, but about one magnetic run in fifty ended in another state."}, "notes": ["The moments are spins alone, and a site's is that within a sphere whose radius is about 0.4 of its atom's shortest bond.", "A label such as Ti1 counts that element's sites, in the structure's order.", "r²SCAN can give a metal moments that are too large, or that the real one lacks, and can choose the wrong order."], "caution": "Some of these results are doubtful; see the notes after them.", "values": {"magnetic_order": "antiferromagnetic", "kind_of_order_is_decided_in_this_method": true, "net_moment_μB_per_formula_unit": 0.0, "site_moments_μB": {"Ti1": [0.74, -0.74], "Ti2": [0.71, -0.71]}, "list_of_orders": [{"order": "the ground state's order (spins opposed in none of the Ti2–Ti2 pairs at 2.76 Å, none of the Ti1–Ti1 pairs at 2.76 Å, none of the Ti1–Ti2 pairs at 2.80 Å and all of the Ti2–Ti2 pairs at 3.73 Å)", "energy_meV_per_magnetic_atom": -5.3}, {"order": "parallel spins", "energy_meV_per_magnetic_atom": 0}, {"order": "spins opposed in all of the Ti2–Ti2 pairs at 2.76 Å, none of the Ti1–Ti1 pairs at 2.76 Å, none of the Ti1–Ti2 pairs at 2.80 Å and none of the Ti2–Ti2 pairs at 3.73 Å", "energy_meV_per_magnetic_atom": 13.5}]}, "structure": {"cell": {"a": 8.651, "b": 4.024, "c": 7.971, "beta": 110.92}, "sites": [["Ti", "4i", 0.0236, 0, 0.3378], ["Ti", "4i", 0.341, 0, 0.1093], ["Cu", "2a", 0, 0, 0], ["Cu", "4i", 0.3457, 0, 0.448], ["Zn", "4i", 0.3083, 0, 0.7542]], "relaxed_in": "r²SCAN", "starting_structure": "a calculated one from the Alexandria database"}, "ground_state": {"method": "r²SCAN", "program": "dft", "energy_above_hull_meV_per_atom": 63}, "notes_on_the_results": {"notes": ["By their coarse meshes of k-points, the list's energies can be several meV off.", "Spins are parallel out to 2.79 Å, and opposed in all of the Ti2–Ti2 pairs at 3.75 Å and in all of the Ti1–Ti2 pairs at 3.80 Å.", "This is the lowest state found from 28 collinear starts. The list's distances and energies, per Ti, are from rougher runs with fewer k-points, on the structure relaxed from parallel spins. With the two compared states relaxed and with the full k-points, this state lies 5.3 meV per Ti below parallel spins. The list leaves out further states, from +14.4 up."]}}